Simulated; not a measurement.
{"formula": "NiNb3(PO4)6", "space_group": "P1", "property": "Bader charges", "method": {"name": "r²SCAN+U (U = 2.4 eV on Ni), with Bader's analysis of the density", "program": "our DFT code", "known_error": "In our tests on over 100 crystals, our DFT code's and VASP's mean charges of an element differed by 0.01 e in the median, and by about 0.3 e at most, in perchlorates, where our DFT code's match a calculation with all the electrons."}, "notes": ["Sites are numbered by element in the order of the structure's list, and are given only where an element's atoms differ by 0.05 e or more.", "A Bader charge is not an oxidation state: in a salt it's usually smaller, and in an alloy it also counts how the atoms share the space.", "Our own script averages the atoms' charges, and gives any maximum of the density on a bond between two like atoms of a non-metal or metalloid to those atoms.", "The remaining notes are on the crystal's structure and ground state.", "In our tests on oxides, the gap in r²SCAN with a U missed measured ones by 0.5 eV on average, and was about as often too wide as too narrow.", "r²SCAN+U can choose the wrong magnetic order, or give one to a crystal that really has none.", "With a U, an order of the d orbitals can distort a crystal far more than it really does."], "caution": "The crystal's structure or ground state is in some doubt; see the notes after the results.", "values": {"mean_charges_e": {"Ni": 1.67, "Nb": 3.03, "P": 3.91, "O": -1.43}, "charges_of_unlike_sites_e": {"O1": -1.41, "O2": -1.4, "O3": -1.46, "O4": -1.38, "O5": -1.49, "O6": -1.41, "O7": -1.41, "O8": -1.44, "O9": -1.43, "O10": -1.41, "O11": -1.4, "O12": -1.45, "O13": -1.41, "O14": -1.43, "O15": -1.42, "O16": -1.41, "O17": -1.44, "O18": -1.49, "O19": -1.42, "O20": -1.4, "O21": -1.44, "O22": -1.41, "O23": -1.42, "O24": -1.45}, "mean_basin_volumes_Å3": {"Ni": 7.5, "Nb": 8.8, "P": 2.8, "O": 16.1}}, "structure": {"cell": {"a": 8.495, "b": 8.541, "c": 8.846, "alpha": 61.44, "beta": 89.73, "gamma": 60.43}, "sites": [["Ni", "1a", 0, 0, 0], ["Nb", "1a", 0.2113, 0.5693, 0.645], ["Nb", "1a", 0.4933, 0.0089, 0.4874], ["Nb", "1a", 0.7068, 0.5782, 0.1316], ["P", "1a", 0.1033, 0.0702, 0.2999], ["P", "1a", 0.3087, 0.07, 0.8205], ["P", "1a", 0.373, 0.5144, 0.3063], ["P", "1a", 0.6125, 0.5014, 0.8136], ["P", "1a", 0.8243, 0.8029, 0.3036], ["P", "1a", 0.8824, 0.8064, 0.8145], ["O", "1a", 0.0707, 0.669, 0.7883], ["O", "1a", 0.1199, 0.0479, 0.1401], ["O", "1a", 0.1361, 0.8725, 0.4735], ["O", "1a", 0.1486, 0.0383, 0.8392], ["O", "1a", 0.1965, 0.682, 0.1516], ["O", "1a", 0.2575, 0.2845, 0.7946], ["O", "1a", 0.2603, 0.1006, 0.337], ["O", "1a", 0.3512, 0.4968, 0.4858], ["O", "1a", 0.3524, 0.0823, 0.6469], ["O", "1a", 0.4413, 0.2932, 0.3397], ["O", "1a", 0.4446, 0.4808, 0.7864], ["O", "1a", 0.4932, 0.8901, 0.9791], ["O", "1a", 0.5435, 0.5367, 0.2787], ["O", "1a", 0.5571, 0.7171, 0.6418], ["O", "1a", 0.5988, 0.5355, 0.9715], ["O", "1a", 0.6358, 0.9267, 0.3354], ["O", "1a", 0.7238, 0.9265, 0.6409], ["O", "1a", 0.7997, 0.323, 0.8406], ["O", "1a", 0.8134, 0.6493, 0.2657], ["O", "1a", 0.8418, 0.9718, 0.1501], ["O", "1a", 0.8549, 0.6417, 0.9682], ["O", "1a", 0.8743, 0.9679, 0.8453], ["O", "1a", 0.913, 0.2703, 0.2651], ["O", "1a", 0.9825, 0.659, 0.4823]], "relaxed_in": "r²SCAN+U (U = 2.4 eV on Ni)", "starting_structure": "a calculated one from the Materials Project"}, "ground_state": {"method": "r²SCAN+U", "program": "our DFT code", "energy_above_hull_meV_per_atom": 12, "magnetic_order": "ferromagnetic", "kind_of_order_is_decided_in_this_method": false}, "notes_on_the_results": {"notes": ["The basins leave out 6% of the cell, where the density is under 0.001 electrons per bohr³.", "The remaining notes are on the crystal's structure and ground state.", "The crystal's relaxation began in space group R3 with 34 atoms in the primitive cell, and didn't keep that symmetry.", "The magnetic order is undecided, since the lowest states are too close to rank with confidence. The spins lie 8.5 Å or more apart and hardly couple, so they would be paramagnetic at all but the lowest temperatures."]}, "run_times": {"this_property": ["Our DFT code, r²SCAN+U single point with Bader charges (34 atoms, 108 k-points, spin-polarised): 4.7 min on 16 vCPUs (AMD EPYC)."]}}